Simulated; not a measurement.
{"formula": "SrTa4O11", "space_group": "P6_322", "property": "shifts of the vibrations at Γ with pressure", "method": {"name": "harmonic modes at Γ, from force constants by perturbation theory in r²SCAN, in cells with 2% less and more volume, with the shape and atoms relaxed", "program": "The DFT code, with our own scripts for the modes and their slopes", "known_error": "In our tests on 14 insulators without moments, half of 62 measured slopes, all under 10 cm⁻¹ per GPa, were met within 0.4, and nine in ten within 1.1."}, "notes": ["A Grüneisen parameter is −d ln ν/d ln V, and a slope is that times the frequency over the bulk modulus, both at zero pressure and 0 K.", "In our tests, two codes' Grüneisen parameters differed by up to 0.15 for lines above 170 cm⁻¹, and mostly by up to 0.4 for those from 90 to 150, and none under 90 was compared. For a line near 90 cm⁻¹ that pressure softens fast, they were −5.9 and −4.4.", "Polar modes are taken at their transverse frequencies.", "The values leave out spin–orbit coupling.", "The remaining notes are on the crystal's structure and ground state.", "In a wide-gap oxide of Ti, V, Nb, Ta, Mo or W, the gap in r²SCAN is typically 0 to 15% below the measured edge of absorption, by our tests.", "With spin–orbit coupling a gap in r²SCAN is usually too narrow, so it needn't be nearer the real one than the gap without."], "structure": {"cell": {"a": 6.263, "c": 12.356}, "sites": [["Sr", "2c", "1/3", "2/3", 0.25], ["Ta", "2d", "1/3", "2/3", 0.75], ["Ta", "6g", 0.6433, 0, 0], ["O", "4f", "1/3", "2/3", 0.0342], ["O", "6g", 0.2448, 0, 0], ["O", "12i", 0.0624, 0.4344, 0.6542]], "relaxed_in": "r²SCAN", "starting_structure": "a measured one from the Crystallography Open Database"}, "values": {"highest_mode_slope_cm-1_per_GPa": 4.8, "highest_mode_gruneisen_parameter": 0.98, "least_gruneisen_parameter_of_modes_from_50_cm-1": -2.0, "modes": [{"frequency_cm-1": 64, "symmetry": "E2", "allowed_in": "Raman", "gruneisen_parameter": 0.0, "slope_cm-1_per_GPa": 0.0, "kinetic_energy_and_motion": "Ta 92%"}, {"frequency_cm-1": 98, "symmetry": "E2", "allowed_in": "Raman", "gruneisen_parameter": -0.4, "slope_cm-1_per_GPa": -0.2, "kinetic_energy_and_motion": "Ta 54%, Sr 37%"}, {"frequency_cm-1": 99, "symmetry": "E1", "allowed_in": "Raman and infrared", "gruneisen_parameter": 0.1, "slope_cm-1_per_GPa": 0.1, "kinetic_energy_and_motion": "Ta 80%"}, {"frequency_cm-1": 108, "symmetry": "E1", "allowed_in": "Raman and infrared", "gruneisen_parameter": 0.6, "slope_cm-1_per_GPa": 0.3, "kinetic_energy_and_motion": "Ta 65%, Sr 27%"}, {"frequency_cm-1": 112, "symmetry": "A2", "allowed_in": "infrared", "gruneisen_parameter": 2.5, "slope_cm-1_per_GPa": 1.5, "kinetic_energy_and_motion": "Ta 49%, Sr 43%"}, {"frequency_cm-1": 138, "symmetry": "B1", "allowed_in": "neither Raman nor infrared", "gruneisen_parameter": 2.2, "slope_cm-1_per_GPa": 1.7, "kinetic_energy_and_motion": "Sr 81%, Ta 17%"}, {"frequency_cm-1": 142, "symmetry": "B2", "allowed_in": "neither Raman nor infrared", "gruneisen_parameter": 0.4, "slope_cm-1_per_GPa": 0.3, "kinetic_energy_and_motion": "Ta 75%, O 25%"}, {"frequency_cm-1": 147, "symmetry": "E2", "allowed_in": "Raman", "gruneisen_parameter": 2.5, "slope_cm-1_per_GPa": 1.9, "kinetic_energy_and_motion": "Ta 56%, O 41%"}, {"frequency_cm-1": 160, "symmetry": "B1", "allowed_in": "neither Raman nor infrared", "gruneisen_parameter": 0.7, "slope_cm-1_per_GPa": 0.6, "kinetic_energy_and_motion": "Ta 93%"}, {"frequency_cm-1": 162, "symmetry": "E1", "allowed_in": "Raman and infrared", "gruneisen_parameter": 2.4, "slope_cm-1_per_GPa": 2.1, "kinetic_energy_and_motion": "Ta 50%, O 34%, Sr 16%"}, {"frequency_cm-1": 167, "symmetry": "A1", "allowed_in": "Raman", "gruneisen_parameter": 0.6, "slope_cm-1_per_GPa": 0.6, "kinetic_energy_and_motion": "Ta 95%"}, {"frequency_cm-1": 170, "symmetry": "E2", "allowed_in": "Raman", "gruneisen_parameter": 0.74, "slope_cm-1_per_GPa": 0.7, "kinetic_energy_and_motion": "Ta 59%, Sr 28%"}, {"frequency_cm-1": 182, "symmetry": "E2", "allowed_in": "Raman", "gruneisen_parameter": 0.42, "slope_cm-1_per_GPa": 0.4, "kinetic_energy_and_motion": "Ta 51%, Sr 27%, O 21%"}, {"frequency_cm-1": 186, "symmetry": "A2", "allowed_in": "infrared", "gruneisen_parameter": 1.7, "slope_cm-1_per_GPa": 1.7, "kinetic_energy_and_motion": "Sr 42%, O 35%, Ta 23%"}, {"frequency_cm-1": 193, "symmetry": "E1", "allowed_in": "Raman and infrared", "gruneisen_parameter": -0.88, "slope_cm-1_per_GPa": -0.9, "kinetic_energy_and_motion": "O 56%, Ta 26%, Sr 19%"}, {"frequency_cm-1": 210, "symmetry": "A2", "allowed_in": "infrared", "gruneisen_parameter": -0.65, "slope_cm-1_per_GPa": -0.7, "kinetic_energy_and_motion": "O 94%"}, {"frequency_cm-1": 216, "symmetry": "B2", "allowed_in": "neither Raman nor infrared", "gruneisen_parameter": -0.21, "slope_cm-1_per_GPa": -0.2, "kinetic_energy_and_motion": "O 81%, Ta 19%"}, {"frequency_cm-1": 218, "symmetry": "E1", "allowed_in": "Raman and infrared", "gruneisen_parameter": 0.73, "slope_cm-1_per_GPa": 0.9, "kinetic_energy_and_motion": "O 62%, Ta 22%, Sr 16%"}, {"frequency_cm-1": 225, "symmetry": "E2", "allowed_in": "Raman", "gruneisen_parameter": 0.37, "slope_cm-1_per_GPa": 0.4, "kinetic_energy_and_motion": "O 95%"}, {"frequency_cm-1": 225, "symmetry": "B1", "allowed_in": "neither Raman nor infrared", "gruneisen_parameter": 1.01, "slope_cm-1_per_GPa": 1.2, "kinetic_energy_and_motion": "Ta 64%, O 21%"}, {"frequency_cm-1": 228, "symmetry": "B2", "allowed_in": "neither Raman nor infrared", "gruneisen_parameter": 1.52, "slope_cm-1_per_GPa": 1.9, "kinetic_energy_and_motion": "Ta 80%, O 20%"}, {"frequency_cm-1": 229, "symmetry": "B1", "allowed_in": "neither Raman nor infrared", "gruneisen_parameter": -2.0, "slope_cm-1_per_GPa": -2.5, "kinetic_energy_and_motion": "O 83%, Ta 16%"}, {"frequency_cm-1": 239, "symmetry": "A1", "allowed_in": "Raman", "gruneisen_parameter": -0.81, "slope_cm-1_per_GPa": -1.0, "kinetic_energy_and_motion": "O 100%"}, {"frequency_cm-1": 239, "symmetry": "A2", "allowed_in": "infrared", "gruneisen_parameter": 1.46, "slope_cm-1_per_GPa": 1.9, "kinetic_energy_and_motion": "Ta 90%"}, {"frequency_cm-1": 244, "symmetry": "E2", "allowed_in": "Raman", "gruneisen_parameter": 0.91, "slope_cm-1_per_GPa": 1.2, "kinetic_energy_and_motion": "O 68%, Ta 29%"}, {"frequency_cm-1": 266, "symmetry": "E1", "allowed_in": "Raman and infrared", "gruneisen_parameter": 1.79, "slope_cm-1_per_GPa": 2.6, "kinetic_energy_and_motion": "O 63%, Ta 37%"}, {"frequency_cm-1": 308, "symmetry": "E2", "allowed_in": "Raman", "gruneisen_parameter": 0.8, "slope_cm-1_per_GPa": 1.3, "kinetic_energy_and_motion": "O 75%, Ta 25%"}, {"frequency_cm-1": 313, "symmetry": "E1", "allowed_in": "Raman and infrared", "gruneisen_parameter": 0.67, "slope_cm-1_per_GPa": 1.1, "kinetic_energy_and_motion": "O 91%"}, {"frequency_cm-1": 334, "symmetry": "B1", "allowed_in": "neither Raman nor infrared", "gruneisen_parameter": 0.93, "slope_cm-1_per_GPa": 1.7, "kinetic_energy_and_motion": "O 98%"}, {"frequency_cm-1": 339, "symmetry": "E2", "allowed_in": "Raman", "gruneisen_parameter": 0.84, "slope_cm-1_per_GPa": 1.5, "kinetic_energy_and_motion": "O 94%"}, {"frequency_cm-1": 343, "symmetry": "A2", "allowed_in": "infrared", "gruneisen_parameter": 0.54, "slope_cm-1_per_GPa": 1.0, "kinetic_energy_and_motion": "O 54%, Ta 45%"}, {"frequency_cm-1": 347, "symmetry": "E1", "allowed_in": "Raman and infrared", "gruneisen_parameter": 0.35, "slope_cm-1_per_GPa": 0.7, "kinetic_energy_and_motion": "O 82%, Ta 18%"}, {"frequency_cm-1": 352, "symmetry": "A2", "allowed_in": "infrared", "gruneisen_parameter": 1.48, "slope_cm-1_per_GPa": 2.8, "kinetic_energy_and_motion": "O 90%"}, {"frequency_cm-1": 354, "symmetry": "B2", "allowed_in": "neither Raman nor infrared", "gruneisen_parameter": 0.51, "slope_cm-1_per_GPa": 1.0, "kinetic_energy_and_motion": "O 93%"}, {"frequency_cm-1": 357, "symmetry": "A1", "allowed_in": "Raman", "gruneisen_parameter": 0.82, "slope_cm-1_per_GPa": 1.6, "kinetic_energy_and_motion": "O 99%"}, {"frequency_cm-1": 396, "symmetry": "E2", "allowed_in": "Raman", "gruneisen_parameter": 1.26, "slope_cm-1_per_GPa": 2.7, "kinetic_energy_and_motion": "O 85%, Ta 15%"}, {"frequency_cm-1": 409, "symmetry": "E1", "allowed_in": "Raman and infrared", "gruneisen_parameter": 1.44, "slope_cm-1_per_GPa": 3.2, "kinetic_energy_and_motion": "O 98%"}, {"frequency_cm-1": 413, "symmetry": "E2", "allowed_in": "Raman", "gruneisen_parameter": 1.71, "slope_cm-1_per_GPa": 3.8, "kinetic_energy_and_motion": "O 96%; stretches Ta–O"}, {"frequency_cm-1": 413, "symmetry": "A2", "allowed_in": "infrared", "gruneisen_parameter": 0.43, "slope_cm-1_per_GPa": 0.9, "kinetic_energy_and_motion": "O 97%"}, {"frequency_cm-1": 414, "symmetry": "E1", "allowed_in": "Raman and infrared", "gruneisen_parameter": 1.55, "slope_cm-1_per_GPa": 3.5, "kinetic_energy_and_motion": "O 87%"}, {"frequency_cm-1": 432, "symmetry": "B2", "allowed_in": "neither Raman nor infrared", "gruneisen_parameter": 0.32, "slope_cm-1_per_GPa": 0.8, "kinetic_energy_and_motion": "O 93%"}, {"frequency_cm-1": 463, "symmetry": "B1", "allowed_in": "neither Raman nor infrared", "gruneisen_parameter": -0.17, "slope_cm-1_per_GPa": -0.4, "kinetic_energy_and_motion": "O 96%"}, {"frequency_cm-1": 466, "symmetry": "A1", "allowed_in": "Raman", "gruneisen_parameter": -0.2, "slope_cm-1_per_GPa": -0.5, "kinetic_energy_and_motion": "O 96%"}, {"frequency_cm-1": 487, "symmetry": "E1", "allowed_in": "Raman and infrared", "gruneisen_parameter": 2.22, "slope_cm-1_per_GPa": 5.8, "kinetic_energy_and_motion": "O 99%; stretches Ta–O"}, {"frequency_cm-1": 487, "symmetry": "B1", "allowed_in": "neither Raman nor infrared", "gruneisen_parameter": 0.53, "slope_cm-1_per_GPa": 1.4, "kinetic_energy_and_motion": "O 99%"}, {"frequency_cm-1": 488, "symmetry": "E2", "allowed_in": "Raman", "gruneisen_parameter": 2.09, "slope_cm-1_per_GPa": 5.5, "kinetic_energy_and_motion": "O 99%; stretches Ta–O"}, {"frequency_cm-1": 527, "symmetry": "A2", "allowed_in": "infrared", "gruneisen_parameter": 1.41, "slope_cm-1_per_GPa": 4.0, "kinetic_energy_and_motion": "O 96%; stretches Ta–O"}, {"frequency_cm-1": 533, "symmetry": "E2", "allowed_in": "Raman", "gruneisen_parameter": 2.06, "slope_cm-1_per_GPa": 5.9, "kinetic_energy_and_motion": "O 99%; stretches Ta–O"}, {"frequency_cm-1": 542, "symmetry": "B2", "allowed_in": "neither Raman nor infrared", "gruneisen_parameter": 0.89, "slope_cm-1_per_GPa": 2.6, "kinetic_energy_and_motion": "O 92%"}, {"frequency_cm-1": 552, "symmetry": "A1", "allowed_in": "Raman", "gruneisen_parameter": 0.66, "slope_cm-1_per_GPa": 2.0, "kinetic_energy_and_motion": "O 100%"}, {"frequency_cm-1": 563, "symmetry": "E1", "allowed_in": "Raman and infrared", "gruneisen_parameter": 1.56, "slope_cm-1_per_GPa": 4.7, "kinetic_energy_and_motion": "O 98%; stretches Ta–O"}, {"frequency_cm-1": 623, "symmetry": "A2", "allowed_in": "infrared", "gruneisen_parameter": 2.13, "slope_cm-1_per_GPa": 7.2, "kinetic_energy_and_motion": "O 100%; stretches Ta–O"}, {"frequency_cm-1": 625, "symmetry": "B2", "allowed_in": "neither Raman nor infrared", "gruneisen_parameter": 2.08, "slope_cm-1_per_GPa": 7.0, "kinetic_energy_and_motion": "O 100%; stretches Ta–O"}, {"frequency_cm-1": 625, "symmetry": "E2", "allowed_in": "Raman", "gruneisen_parameter": 1.84, "slope_cm-1_per_GPa": 6.2, "kinetic_energy_and_motion": "O 99%; stretches Ta–O"}, {"frequency_cm-1": 627, "symmetry": "E1", "allowed_in": "Raman and infrared", "gruneisen_parameter": 1.91, "slope_cm-1_per_GPa": 6.5, "kinetic_energy_and_motion": "O 99%; stretches Ta–O"}, {"frequency_cm-1": 655, "symmetry": "E1", "allowed_in": "Raman and infrared", "gruneisen_parameter": 1.87, "slope_cm-1_per_GPa": 6.6, "kinetic_energy_and_motion": "O 100%; stretches Ta–O"}, {"frequency_cm-1": 672, "symmetry": "E2", "allowed_in": "Raman", "gruneisen_parameter": 1.75, "slope_cm-1_per_GPa": 6.4, "kinetic_energy_and_motion": "O 100%; stretches Ta–O"}, {"frequency_cm-1": 837, "symmetry": "B1", "allowed_in": "neither Raman nor infrared", "gruneisen_parameter": 1.01, "slope_cm-1_per_GPa": 4.5, "kinetic_energy_and_motion": "O 96%; stretches Ta–O"}, {"frequency_cm-1": 872, "symmetry": "E1", "allowed_in": "Raman and infrared", "gruneisen_parameter": 1.16, "slope_cm-1_per_GPa": 5.5, "kinetic_energy_and_motion": "O 100%; stretches Ta–O"}, {"frequency_cm-1": 875, "symmetry": "E2", "allowed_in": "Raman", "gruneisen_parameter": 1.15, "slope_cm-1_per_GPa": 5.4, "kinetic_energy_and_motion": "O 100%; stretches Ta–O"}, {"frequency_cm-1": 895, "symmetry": "B2", "allowed_in": "neither Raman nor infrared", "gruneisen_parameter": 0.96, "slope_cm-1_per_GPa": 4.7, "kinetic_energy_and_motion": "O 96%; stretches Ta–O"}, {"frequency_cm-1": 904, "symmetry": "A1", "allowed_in": "Raman", "gruneisen_parameter": 0.98, "slope_cm-1_per_GPa": 4.8, "kinetic_energy_and_motion": "O 100%; stretches Ta–O"}], "bulk_modulus_GPa": 185, "percent_change_of_axes_for_1_percent_of_volume": {"a": 0.38, "c": 0.24}}, "ground_state": {"method": "r²SCAN", "program": "dft", "energy_above_hull_meV_per_atom": 0, "magnetic_order": "none"}, "notes_on_the_results": {"notes": ["A separate calculation of its harmonic spectrum, by frozen waves, found no imaginary mode at its own wavevectors."]}, "run_times": {"this_property": ["r²SCAN relaxation in a fixed cell, 7 runs (32 atoms, 108 k-points): from 19 s (2 steps) to 51 s (5 steps) on 16 vCPUs (AMD EPYC), summing to 3.8 min.", "r²SCAN DFPT Γ-point phonons with their ground state, 3 runs (32 atoms, 32 k-points): 81 to 93 s each on 16 vCPUs (AMD EPYC), summing to 4.4 min.", "Together these used 2.2 vCPU-hours."]}}